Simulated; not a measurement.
{"formula": "MgZrIrIn", "space_group": "F-43m", "property": "point defect", "of": {"defect": "Ge on In's site"}, "method": {"name": "r²SCAN supercell at one k-point, searched from several starting structures in PBEsol, corrected for its size, and set against HSE06's band edges", "program": "VASP 6.6.1, with our DFT code for the band edges and the permittivity, and pydefect 0.10.1 for the correction"}, "notes": ["Charges from +1 to −1 were calculated, in a supercell of 52 atoms whose images lie 10.4 Å apart. There, at one mean-value k-point, away from Γ, VASP relaxed ten defect structures with PBEsol, and then, with r²SCAN, the best at each charge that the defect held. A relaxation stops, often at its first step in the second functional, once it is predicted to gain under 4 meV more in the first or 8 meV in the second, and that gain is counted. One that runs out of steps may have up to 50 meV left. The size correction (after Kumagai and Oba) uses a static permittivity of 36.", "Only the nearest neighbours are listed, so longer bonds may be left out.", "The remaining notes are on the crystal's structure and ground state.", "In an intermetallic compound, boride, carbide or silicide of a transition metal, the gap in r²SCAN can be too wide as well as too narrow."], "caution": "Some of these results are doubtful; see the notes after them.", "structure": {"cell": {"a": 6.596}, "sites": [["Mg", "4a", 0, 0, 0], ["Zr", "4c", 0.25, 0.25, 0.25], ["Ir", "4b", 0.5, 0.5, 0.5], ["In", "4d", 0.75, 0.75, 0.75]], "relaxed_in": "r²SCAN", "starting_structure": "a calculated one from the Open Quantum Materials Database"}, "values": {"host_band_gap_eV": 1.1, "stable_charges": [1, 0], "transition_levels": [{"charges": "+1/0", "above_valence_band_eV": 1.09, "below_conduction_band_eV": 0.01, "kind": "shallow donor"}], "formation_energy_with_fermi_level_at_valence_band_top_eV": {"+1": 0.34, "0": 1.44}, "formation_energy_with_fermi_level_in_mid_gap_eV": 0.9, "growth_for_these_energies": {"favours_the_defect": "most", "chemical_potentials_from_elements_at_0_K_eV": {"Ge": -0.96, "In": -0.27}, "in_equilibrium_with": ["the phases into which the crystal would decompose, in its place", "solid Mg₄₄Ir₇ from the Materials Project", "solid Mg₆IrIn₂ (structure by analogy)", "solid Zr₃Ir₂In₃ from OQMD", "solid MgZrIr₂ from the Materials Project", "solid Zr₅Ge₄ from the Materials Project"]}}, "ground_state": {"method": "r²SCAN", "program": "our DFT code", "energy_above_hull_meV_per_atom": 28, "magnetic_order": "none"}, "notes_on_the_results": {"notes": ["Aligned by the mean electrostatic potential, HSE06's valence-band top lies 0.20 eV below r²SCAN's, and its conduction-band bottom 0.02 eV above r²SCAN's, whose gap is 0.88 eV with the supercell's settings. These values leave out spin–orbit coupling, which narrows the ground state's gap by 0.02 eV. Unless it is said below, a deep level stays put while those edges move, so its depth changes by that edge's shift.", "The level (+1/0) is shallow: no deeper state of its electron was found by a search that began in PBEsol, and a hydrogen-like model with a calculated band mass of 1.1 free-electron masses binds it by roughly 0.011 eV.", "At a charge of +1, it has 4 Ir at 2.71 to 2.74 Å, 4 Mg at 2.78 Å and 6 Zr at 3.28 to 3.31 Å, where In had 4 Mg at 2.86 Å, 4 Ir at 2.86 Å and 6 Zr at 3.30 Å.", "These energies put the crystal 28 meV per atom above its competing phases of other formulas, which is within the functional's error, so it is taken as level with them, which narrows the chemical potentials' range or fixes them.", "This method can miss carriers that trap themselves on low-spin Co in its oxides, so it may miss one on Ir here, and a shallow level may in truth be deep. At a charge of −1 the extra electrons spread widely from each of the search's usual starting structures that settled in PBEsol, whose conduction band lies too low. So four distorted starting structures were relaxed again at a k-point where that band lies 0.29 eV higher. None gave a settled structure with those electrons localised in the gap. A DX centre isn't ruled out."], "on_the_method": {"known_error": "Twenty donors' levels were 0.15 eV from measured ones on average, but the seven deeper than 0.1 eV were 0.4 off and the worst 1.4; formation energies were 0.5 eV off for Schottky and Frenkel pairs, nearly all in halides, and a like calculation of neutral oxygen vacancies was 0.8 eV off."}}, "run_times": {"this_property": ["Our DFT code, r²SCAN single point (4 atoms, 5×5×5 k-mesh): 4 s on 4 vCPUs (AMD EPYC).", "Our DFT code, HSE06 single point with band energies (4 atoms, 6×6×6 k-mesh, bands at 2 k-points): 23 s on 16 vCPUs (AMD EPYC).", "Our DFT code, r²SCAN single point with band energies (4 atoms, 7×7×7 k-mesh, bands at 4 k-points): 3 s on 4 vCPUs (AMD EPYC).", "Our DFT code, r²SCAN DFPT Γ-point phonons, permittivity and Born charges with their ground state (4 atoms, 6×6×6 k-mesh, further k-points of its own for the field's response): 15 s on 4 vCPUs (AMD EPYC).", "pydefect, finite-size charge corrections, 9 runs: 2 s each on 4 vCPUs, summing to 18 s.", "Its runs, timed or not, include those on the perfect crystal, and any on an element, but not those behind its hull of competing phases."]}}